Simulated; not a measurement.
{"material": "TaNi₃ on AlN(0001)", "family": "contacts to nitride semiconductors", "design": {"semiconductor": "AlN", "face": "(0001)", "contact": "TaNi3"}, "name": "TaNi₃ on AlN(0001)", "semiconductor": "AlN", "semiconductor_face": "(0001)", "contact": "TaNi3", "contact_structure": "relaxed from COD 1522612", "contact_space_group": "I4/mmm", "spin": "none, so any magnetic order is left out", "terminating_element": null, "segregated_element": null, "method": "Periodic cells of alternating semiconductor and contact, each with two interfaces and its own orientation of the contact, which takes the strain. The learned potential PET-MAD chose each cell's endings and arrangement. Our DFT code then relaxed all but the semiconductor's middle in r²SCAN (PAW, 480 eV). A barrier joins r²SCAN's Fermi level to the bulk's HSE06 band edges through the electrostatic potential in that middle, with spin–orbit coupling in the valence edge. It is the named face's, and the interface energy is the mean of that face's and the opposite one's. The interface energy is against the bulk semiconductor and the strained contact, whose strain energy is the learned potential's, at the chemical potentials given, which are in the middle of any range that is left free, and against the pure element for any added atoms. That with no reservoir has each cell at the potentials that favour it least, of those that the two crystals allow. A relaxation has settled once its forces are under 0.12 eV/Å and the next step promises under 0.03 eV, or once they are under 0.35 eV/Å and two steps have gained under 0.03 eV.", "check_against_measurements": {"summary": "This method failed its comparison with measurements on such contacts. Against published electron barriers of 13 contacts on GaN and AlN, it was 1.16 eV off (root mean square), though studies of n-type and p-type layers differ by more than that among themselves. Within one study, the difference between two contacts was 1.00 eV off, which is worse than the 0.42 eV of predicting none. AlGaN₂, BN, most compounds and interface energies are unchecked. That comparison came before the search was made to favour stoichiometric faces, and a rerun of most of its cases was still worse than predicting none. The calculated gaps of GaN and AlN are 3.15 and 5.61 eV, against a measured 3.43 (Liu et al., MRS Proceedings) and 6.02 (Physical Review B 82, 075208, 2010). So these values are this method's, and aren't known to be a real contact's.", "properties": {}}, "notes": ["on this polar face the barrier is rough, as the potential's slope in the semiconductor's middle is followed in a straight line to the face", "every interface is clean and at 0 K; the search lets the outer 3 to 4 Å of each crystal mix, which for a reactive metal can take up most or all of the contact, as that may be only 11 Å thick", "the search is short and can miss the lowest arrangement, and the barriers have no image lowering or band bending", "the k-mesh is shifted to leave out the zone's centre, so states at a band's very edge aren't sampled; a negative barrier means that the Fermi level lies in the band, and its size is rough", "VASP supplied the band edges' small steps from the k-mesh to the true extrema, and the spin–orbit shift", "in choosing the cells, any more or less N than a stoichiometric face has was priced at whichever end of the semiconductor's range of chemical potentials favours it least", "the search could add or remove outer atoms, so the element that meets the contact needn't be the one that usually ends this face"], "electron_barrier_eV": 2.92, "hole_barrier_eV": 2.69, "hse06_band_gap_eV": 5.61, "interface_energy_J_per_m2": 2.48, "interface_energy_with_no_reservoir_J_per_m2": 2.48, "values_are": "means over the cells", "cells_without_a_result": 0, "barrier_standard_error_eV": 0.19, "barrier_standard_error_is": "from the 0.27 eV by which such a contact's cells usually scatter", "chemical_potentials_against_the_elements_eV": {"Al": -1.63, "N": -1.63, "Ta": -0.68, "Ni": -0.23}, "cells": [{"contact_face": "(001)", "contact_strains_percent": [5.7, 1.7], "area_angstrom2": 41.8, "formula": "Al45N45Ni36Ta12", "electron_barrier_eV": 3.03, "hole_barrier_eV": 2.58, "interface_energy_J_per_m2": 2.32, "rough_electron_barrier_at_the_opposite_face_eV": 1.87, "k_mesh": [6, 4, 1], "largest_force_eV_per_angstrom": 0.026, "relaxation_settled": true, "thickest_mixed_layer_angstrom": 0.0, "contact_atoms": 48, "contact_atoms_over_3.6_angstrom_from_the_semiconductors": 36, "structure_from_the_learned_potential": {"lattice_angstrom": [[0.0, 5.38, 0.0], [-7.765, -2.69, 0.0], [-2.08, 1.58, 36.903]], "species": ["Ni", "Ni", "Ni", "Ni", "Ni", "Ni", "Ni", "Ni", "Ta", "Ta", "Ni", "Ta", "N", "N", "N", "N", "N", "Al", "Al", "Al", "Al", "Al", "N", "N", "N", "N", "N", "Al", "Al", "Al", "Al", "Al", "N", "N", "N", "N", "N", "Al", "Al", "Al", "Al", "Al", "N", "N", "N", "N", "N", "Al", "Al", "Al", "Al", "Al", "N", "N", "N", "N", "N", "Al", "Al", "Al", "Al", "Al", "N", "N", "N", "N", "N", "Al", "Al", "Al", "Al", "Al", "N", "N", "N", "N", "N", "Al", "Al", "Al", "Al", "Al", "N", "N", "N", "N", "N", "Al", "Al", "Al", "Al", "Al", "N", "N", "N", "N", "N", "Al", "Al", "Al", "Al", "Al", "Ni", "Ni", "Ni", "Ni", "Ni", "Ni", "Ni", "Ta", "Ni", "Ni", "Ta", "Ta", "Ni", "Ni", "Ni", "Ni", "Ni", "Ni", "Ni", "Ni", "Ni", "Ta", "Ta", "Ta", "Ni", "Ni", "Ni", "Ni", "Ni", "Ni", "Ni", "Ni", "Ni", "Ta", "Ta", "Ta"], "cartesian_positions_angstrom": [[-1.829, 4.11, -13.973], [-4.378, -1.267, -13.971], [-6.989, 1.394, -13.969], [-6.978, -1.296, -13.964], [-4.352, 1.405, -13.948], [-1.854, 1.404, -13.946], [-0.591, 2.706, -12.31], [-5.607, 2.702, -12.304], [-0.42, 0.048, -12.237], [-5.781, 0.057, -12.236], [-3.105, 0.053, -12.202], [-3.096, 2.857, -12.16], [-1.618, 2.691, -10.384], [-4.593, 2.691, -10.383], [-3.105, -0.038, -10.218], [-6.154, 0.0, -10.215], [-0.056, 0.0, -10.215], [-0.019, 1.828, -9.72], [-6.192, 1.828, -9.72], [-4.618, -0.93, -9.627], [-1.592, 4.45, -9.627], [-3.106, 1.707, -9.618], [-0.013, 1.81, -7.824], [-6.198, 1.81, -7.824], [-3.106, 1.787, -7.766], [-1.556, 4.466, -7.761], [-4.656, -0.913, -7.762], [-6.218, 0.009, -7.194], [-7.76, -2.68, -7.193], [-1.549, 2.683, -7.147], [-4.663, 2.683, -7.147], [-3.106, -0.014, -7.142], [-6.216, 0.003, -5.3], [-3.106, -0.002, -5.27], [-4.661, 2.685, -5.274], [0.004, 0.002, -5.3], [-1.552, 2.685, -5.274], [0.003, 1.791, -4.672], [-4.664, -0.896, -4.672], [-6.216, 1.791, -4.672], [-1.548, 4.483, -4.672], [-3.106, 1.792, -4.664], [0.0, 1.793, -2.781], [-4.659, -0.897, -2.781], [-6.212, 1.793, -2.781], [-1.553, 4.483, -2.781], [-3.106, 1.793, -2.781], [-6.212, 0.0, -2.193], [-3.106, 0.0, -2.193], [-4.659, 2.69, -2.193], [0.0, 0.0, -2.193], [-1.553, 2.69, -2.193], [-6.212, 0.0, -0.294], [-3.106, 0.0, -0.294], [-4.659, 2.69, -0.294], [0.0, 0.0, -0.294], [-1.553, 2.69, -0.294], [0.0, 1.793, 0.294], [-4.659, -0.897, 0.294], [-6.212, 1.793, 0.294], [-1.553, 4.483, 0.294], [-3.106, 1.793, 0.294], [0.0, 1.793, 2.193], [-4.659, -0.897, 2.193], [-6.212, 1.793, 2.193], [-1.553, 4.483, 2.193], [-3.106, 1.793, 2.193], [-6.212, 0.0, 2.781], [-3.106, 0.0, 2.781], [-4.659, 2.69, 2.781], [0.0, 0.0, 2.781], [-1.553, 2.69, 2.781], [-6.212, 0.001, 4.685], [-3.107, 0.0, 4.69], [-4.658, 2.69, 4.689], [-0.0, -0.001, 4.694], [-1.553, 2.691, 4.685], [-0.0, 1.798, 5.258], [-4.662, -0.896, 5.264], [-6.209, 1.791, 5.265], [-1.557, 4.481, 5.265], [-3.103, 1.794, 5.264], [-7.764, -0.887, 7.17], [-4.667, -0.894, 7.179], [-3.097, 1.795, 7.179], [-1.56, 4.48, 7.183], [-6.204, 1.791, 7.183], [-7.764, -2.681, 7.715], [-4.647, 2.693, 7.742], [-3.117, 0.003, 7.741], [-6.218, -0.002, 7.752], [-1.546, 2.688, 7.753], [-0.001, 0.005, 9.618], [-4.641, 2.683, 9.668], [-3.126, -0.007, 9.667], [-6.232, -0.007, 9.701], [-1.537, 2.684, 9.703], [-6.218, 1.811, 10.217], [-1.55, 4.502, 10.217], [-4.684, -0.913, 10.306], [-3.085, 1.776, 10.307], [-0.002, 1.747, 10.335], [-6.394, 0.252, 12.209], [-1.374, 2.941, 12.21], [-3.92, 3.011, 12.348], [-3.851, 0.321, 12.352], [-1.313, 0.308, 12.403], [-6.46, 2.997, 12.403], [-0.004, 4.312, 13.934], [-0.004, 1.726, 14.012], [-5.18, -1.037, 14.008], [-2.593, 1.653, 14.009], [-2.587, 4.291, 14.04], [-5.187, 1.603, 14.042], [-1.287, 0.303, 15.786], [-6.484, 0.301, 15.823], [-3.893, 2.979, 15.817], [-1.291, 2.989, 15.823], [-6.488, 2.994, 15.788], [-3.881, 0.288, 15.816], [-2.589, 4.331, 17.582], [-0.005, 1.644, 17.587], [-5.184, 1.642, 17.581], [-5.185, -1.053, 17.581], [-2.588, 1.632, 17.582], [-0.008, 4.349, 17.587], [-3.886, 0.295, 19.365], [-1.299, 2.986, 19.37], [-6.478, 2.989, 19.367], [-3.885, 2.983, 19.361], [-1.302, 0.295, 19.377], [-6.478, 0.299, 19.364], [-5.181, -1.044, 21.13], [-2.592, 1.641, 21.146], [-0.005, 4.332, 21.145], [0.005, 1.638, 21.149], [-5.182, 1.65, 21.136], [-2.605, 4.321, 21.149]]}, "structure_relaxed_in_r2scan": {"lattice_angstrom": [[0.0, 5.38, 0.0], [-7.765, -2.69, 0.0], [-2.076, 1.559, 36.911]], "species": ["Ni", "Ni", "Ni", "Ni", "Ni", "Ni", "Ni", "Ni", "Ta", "Ta", "Ni", "Ta", "N", "N", "N", "N", "N", "Al", "Al", "Al", "Al", "Al", "N", "N", "N", "N", "N", "Al", "Al", "Al", "Al", "Al", "N", "N", "N", "N", "N", "Al", "Al", "Al", "Al", "Al", "N", "N", "N", "N", "N", "Al", "Al", "Al", "Al", "Al", "N", "N", "N", "N", "N", "Al", "Al", "Al", "Al", "Al", "N", "N", "N", "N", "N", "Al", "Al", "Al", "Al", "Al", "N", "N", "N", "N", "N", "Al", "Al", "Al", "Al", "Al", "N", "N", "N", "N", "N", "Al", "Al", "Al", "Al", "Al", "N", "N", "N", "N", "N", "Al", "Al", "Al", "Al", "Al", "Ni", "Ni", "Ni", "Ni", "Ni", "Ni", "Ni", "Ta", "Ni", "Ni", "Ta", "Ta", "Ni", "Ni", "Ni", "Ni", "Ni", "Ni", "Ni", "Ni", "Ni", "Ta", "Ta", "Ta", "Ni", "Ni", "Ni", "Ni", "Ni", "Ni", "Ni", "Ni", "Ni", "Ta", "Ta", "Ta"], "cartesian_positions_angstrom": [[-1.842, 4.117, -13.934], [-4.378, -1.262, -13.928], [-6.991, 1.412, -13.926], [-6.989, -1.282, -13.921], [-4.36, 1.411, -13.93], [-1.852, 1.408, -13.928], [-0.608, 2.72, -12.265], [-5.607, 2.711, -12.262], [-0.434, 0.056, -12.231], [-5.783, 0.07, -12.232], [-3.103, 0.073, -12.137], [-3.107, 2.809, -12.157], [-1.616, 2.69, -10.33], [-4.596, 2.689, -10.33], [-3.105, -0.026, -10.17], [-6.152, -0.004, -10.202], [-0.058, -0.005, -10.201], [-0.022, 1.824, -9.729], [-6.189, 1.824, -9.726], [-4.62, -0.93, -9.631], [-1.591, 4.449, -9.629], [-3.106, 1.721, -9.601], [-0.01, 1.808, -7.805], [-6.201, 1.808, -7.803], [-3.106, 1.791, -7.733], [-1.555, 4.469, -7.74], [-4.657, -0.911, -7.742], [-6.218, 0.009, -7.2], [-7.759, -2.68, -7.2], [-1.545, 2.685, -7.151], [-4.666, 2.685, -7.151], [-3.106, -0.013, -7.15], [-6.215, 0.004, -5.29], [-3.106, -0.002, -5.262], [-4.661, 2.686, -5.263], [0.004, 0.004, -5.29], [-1.55, 2.686, -5.263], [0.004, 1.792, -4.679], [-4.664, -0.895, -4.679], [-6.216, 1.792, -4.679], [-1.547, 4.484, -4.679], [-3.106, 1.792, -4.671], [0.0, 1.793, -2.781], [-4.659, -0.897, -2.781], [-6.212, 1.793, -2.781], [-1.553, 4.483, -2.781], [-3.106, 1.793, -2.781], [-6.212, 0.0, -2.193], [-3.106, 0.0, -2.193], [-4.659, 2.69, -2.193], [0.0, 0.0, -2.193], [-1.553, 2.69, -2.193], [-6.212, 0.0, -0.294], [-3.106, 0.0, -0.294], [-4.659, 2.69, -0.294], [0.0, 0.0, -0.294], [-1.553, 2.69, -0.294], [0.0, 1.793, 0.294], [-4.659, -0.897, 0.294], [-6.212, 1.793, 0.294], [-1.553, 4.483, 0.294], [-3.106, 1.793, 0.294], [0.0, 1.793, 2.193], [-4.659, -0.897, 2.193], [-6.212, 1.793, 2.193], [-1.553, 4.483, 2.193], [-3.106, 1.793, 2.193], [-6.212, 0.0, 2.781], [-3.106, 0.0, 2.781], [-4.659, 2.69, 2.781], [0.0, 0.0, 2.781], [-1.553, 2.69, 2.781], [-6.214, 0.002, 4.673], [-3.106, 0.002, 4.678], [-4.658, 2.692, 4.678], [0.0, 0.002, 4.682], [-1.55, 2.692, 4.673], [0.0, 1.799, 5.276], [-4.663, -0.892, 5.271], [-6.209, 1.792, 5.275], [-1.554, 4.482, 5.275], [-3.101, 1.798, 5.271], [-7.764, -0.887, 7.174], [-4.669, -0.887, 7.165], [-3.094, 1.803, 7.164], [-1.557, 4.479, 7.172], [-6.206, 1.79, 7.172], [-7.764, -2.685, 7.749], [-4.649, 2.698, 7.752], [-3.114, 0.008, 7.751], [-6.216, 0.001, 7.788], [-1.547, 2.691, 7.788], [0.002, -0.008, 9.626], [-4.641, 2.694, 9.637], [-3.12, 0.004, 9.635], [-6.221, -0.007, 9.713], [-1.542, 2.682, 9.714], [-6.197, 1.825, 10.275], [-1.564, 4.514, 10.273], [-4.657, -0.909, 10.319], [-3.106, 1.778, 10.319], [0.001, 1.737, 10.358], [-6.397, 0.23, 12.249], [-1.383, 2.921, 12.246], [-3.927, 3.0, 12.394], [-3.856, 0.316, 12.399], [-1.322, 0.284, 12.46], [-6.461, 2.967, 12.462], [-0.009, 4.282, 14.013], [-0.008, 1.7, 14.039], [-5.177, -1.051, 14.077], [-2.603, 1.638, 14.079], [-2.585, 4.275, 14.062], [-5.195, 1.587, 14.068], [-1.288, 0.287, 15.829], [-6.486, 0.288, 15.862], [-3.898, 2.96, 15.854], [-1.298, 2.975, 15.86], [-6.493, 2.979, 15.826], [-3.878, 0.27, 15.852], [-2.593, 4.315, 17.615], [-0.01, 1.63, 17.617], [-5.185, 1.628, 17.611], [-5.188, -1.069, 17.607], [-2.59, 1.617, 17.61], [-0.01, 4.335, 17.614], [-3.888, 0.278, 19.399], [-1.301, 2.974, 19.408], [-6.481, 2.978, 19.402], [-3.885, 2.972, 19.395], [-1.303, 0.284, 19.416], [-6.483, 0.286, 19.395], [-5.184, -1.059, 21.179], [-2.594, 1.628, 21.191], [-0.01, 4.322, 21.193], [0.005, 1.633, 21.172], [-5.184, 1.632, 21.152], [-2.608, 4.31, 21.172]]}}, {"contact_face": "(110)", "contact_strains_percent": [5.7, -2.3], "area_angstrom2": 58.5, "formula": "Al63N63Ni45Ta15", "electron_barrier_eV": 2.81, "hole_barrier_eV": 2.8, "interface_energy_J_per_m2": 2.64, "rough_electron_barrier_at_the_opposite_face_eV": 2.97, "k_mesh": [6, 4, 1], "largest_force_eV_per_angstrom": 0.044, "relaxation_settled": true, "thickest_mixed_layer_angstrom": 0.0, "contact_atoms": 60, "contact_atoms_over_3.6_angstrom_from_the_semiconductors": 36, "structure_from_the_learned_potential": {"lattice_angstrom": [[0.0, 5.38, 0.0], [-10.871, -2.69, 0.0], [0.752, -1.209, 35.587]], "species": ["Ni", "Ni", "Ta", "Ni", "Ta", "Ta", "Ni", "Ni", "Ni", "Ni", "Ni", "Ni", "Ta", "Ta", "Ni", "Ni", "Ni", "Ta", "N", "N", "N", "N", "N", "N", "N", "Al", "Al", "Al", "Al", "Al", "Al", "Al", "N", "N", "N", "N", "N", "N", "N", "Al", "Al", "Al", "Al", "Al", "Al", "Al", "N", "N", "N", "N", "N", "N", "N", "Al", "Al", "Al", "Al", "Al", "Al", "Al", "N", "N", "N", "N", "N", "N", "N", "Al", "Al", "Al", "Al", "Al", "Al", "Al", "N", "N", "N", "N", "N", "N", "N", "Al", "Al", "Al", "Al", "Al", "Al", "Al", "N", "N", "N", "N", "N", "N", "N", "Al", "Al", "Al", "Al", "Al", "Al", "Al", "N", "N", "N", "N", "N", "N", "N", "Al", "Al", "Al", "Al", "Al", "Al", "Al", "N", "N", "N", "N", "N", "N", "N", "Al", "Al", "Al", "Al", "Al", "Al", "Al", "N", "N", "N", "N", "N", "N", "N", "Al", "Al", "Al", "Al", "Al", "Al", "Al", "Ni", "Ni", "Ni", "Ni", "Ni", "Ni", "Ni", "Ni", "Ni", "Ta", "Ta", "Ta", "Ni", "Ni", "Ni", "Ni", "Ni", "Ni", "Ta", "Ta", "Ta", "Ni", "Ni", "Ni", "Ni", "Ni", "Ni", "Ni", "Ni", "Ni", "Ta", "Ta", "Ta", "Ni", "Ni", "Ni", "Ni", "Ni", "Ni", "Ni", "Ni", "Ni"], "cartesian_positions_angstrom": [[-6.734, 0.144, -14.745], [-10.351, -2.543, -14.743], [-3.109, 0.137, -14.675], [-3.108, 2.835, -14.642], [-6.74, 2.828, -14.633], [-10.346, 0.138, -14.634], [-4.922, -1.213, -13.426], [-1.293, 4.166, -13.425], [-4.884, 1.514, -13.416], [-1.332, 1.513, -13.416], [-8.561, 1.495, -13.401], [-8.525, -1.194, -13.403], [-6.605, 0.174, -12.261], [-10.478, -2.519, -12.261], [-3.108, 0.088, -12.164], [-10.31, 0.1, -12.091], [-6.776, 2.784, -12.09], [-3.107, 2.888, -11.989], [-1.682, 2.692, -10.289], [-4.53, 2.692, -10.288], [-9.376, -0.002, -10.289], [-7.708, 2.688, -10.288], [-6.244, 0.004, -10.272], [-10.838, 2.694, -10.272], [-3.105, -0.007, -10.184], [-7.835, -0.922, -9.696], [-9.248, 1.767, -9.694], [-1.559, 4.479, -9.684], [-4.652, -0.9, -9.685], [-0.067, 1.833, -9.688], [-6.147, 1.832, -9.687], [-3.106, 1.714, -9.508], [-7.777, -0.892, -7.8], [-9.306, 1.798, -7.799], [-0.022, 1.797, -7.794], [-6.19, 1.797, -7.794], [-4.671, -0.903, -7.779], [-1.541, 4.476, -7.779], [-3.106, 1.779, -7.674], [-6.22, 0.001, -7.187], [-10.863, -2.688, -7.186], [-9.327, 0.002, -7.19], [-7.756, 2.692, -7.19], [-3.106, -0.031, -7.147], [-1.546, 2.696, -7.142], [-4.667, 2.696, -7.142], [-9.32, 0.0, -5.292], [-6.216, 0.001, -5.288], [-7.763, 2.69, -5.292], [-3.106, -0.013, -5.263], [-4.666, 2.69, -5.261], [0.004, 0.001, -5.288], [-1.547, 2.69, -5.261], [0.005, 1.791, -4.675], [-7.767, -0.897, -4.684], [-9.316, 1.793, -4.684], [-4.666, -0.897, -4.671], [-6.218, 1.791, -4.676], [-1.547, 4.483, -4.67], [-3.106, 1.79, -4.677], [0.0, 1.793, -2.781], [-7.765, -0.897, -2.781], [-9.318, 1.793, -2.781], [-4.659, -0.897, -2.781], [-6.212, 1.793, -2.781], [-1.553, 4.483, -2.781], [-3.106, 1.793, -2.781], [-9.318, 0.0, -2.193], [-6.212, 0.0, -2.193], [-7.765, 2.69, -2.193], [-3.106, 0.0, -2.193], [-4.659, 2.69, -2.193], [0.0, 0.0, -2.193], [-1.553, 2.69, -2.193], [-9.318, 0.0, -0.294], [-6.212, 0.0, -0.294], [-7.765, 2.69, -0.294], [-3.106, 0.0, -0.294], [-4.659, 2.69, -0.294], [0.0, 0.0, -0.294], [-1.553, 2.69, -0.294], [0.0, 1.793, 0.294], [-7.765, -0.897, 0.294], [-9.318, 1.793, 0.294], [-4.659, -0.897, 0.294], [-6.212, 1.793, 0.294], [-1.553, 4.483, 0.294], [-3.106, 1.793, 0.294], [0.0, 1.793, 2.193], [-7.765, -0.897, 2.193], [-9.318, 1.793, 2.193], [-4.659, -0.897, 2.193], [-6.212, 1.793, 2.193], [-1.553, 4.483, 2.193], [-3.106, 1.793, 2.193], [-9.318, 0.0, 2.781], [-6.212, 0.0, 2.781], [-7.765, 2.69, 2.781], [-3.106, 0.0, 2.781], [-4.659, 2.69, 2.781], [0.0, 0.0, 2.781], [-1.553, 2.69, 2.781], [-9.316, 0.003, 4.702], [-6.213, 0.003, 4.699], [-7.764, 2.69, 4.686], [-3.106, -0.002, 4.692], [-4.665, 2.689, 4.683], [0.006, -0.001, 4.681], [-1.555, 2.687, 4.688], [-0.001, 1.787, 5.258], [-7.763, -0.904, 5.27], [-9.314, 1.803, 5.271], [-4.661, -0.903, 5.261], [-6.216, 1.8, 5.27], [-1.544, 4.484, 5.25], [-3.115, 1.796, 5.255], [-1.534, 4.485, 7.156], [-0.005, 1.782, 7.171], [-3.122, 1.799, 7.168], [-4.658, -0.91, 7.178], [-7.761, -0.91, 7.19], [-6.217, 1.81, 7.195], [-9.312, 1.814, 7.198], [-3.094, -0.004, 7.692], [-9.321, 0.008, 7.702], [-1.56, 2.692, 7.703], [-6.208, 0.011, 7.72], [-0.004, -0.001, 7.768], [-4.664, 2.685, 7.771], [-7.761, 2.687, 7.804], [-9.329, 0.011, 9.586], [-3.081, -0.023, 9.584], [-6.201, 0.013, 9.612], [-1.574, 2.678, 9.606], [-0.015, -0.001, 9.751], [-4.658, 2.678, 9.76], [-7.764, 2.688, 9.803], [-7.774, -0.832, 10.178], [-4.649, -0.856, 10.173], [-10.861, -0.852, 10.182], [-3.061, 1.726, 10.236], [-1.613, 4.426, 10.286], [-9.35, 1.724, 10.371], [-6.187, 1.712, 10.455], [-7.784, 2.908, 12.021], [-4.278, 2.903, 12.012], [-0.457, 0.264, 12.053], [-0.51, 3.052, 12.206], [-4.197, 0.342, 12.22], [-7.796, 0.358, 12.256], [-2.379, 4.324, 13.138], [-9.581, -1.048, 13.217], [-6.002, 1.624, 13.224], [-2.332, 1.647, 13.305], [-6.001, -1.046, 13.328], [-9.598, 1.628, 13.385], [-4.172, 2.976, 14.51], [-7.777, 2.979, 14.543], [-0.557, 0.281, 14.542], [-4.164, 0.291, 14.621], [-0.555, 2.961, 14.633], [-7.78, 0.277, 14.668], [-9.608, -1.073, 15.811], [-2.364, 4.314, 15.79], [-5.968, 1.634, 15.821], [-5.965, -1.068, 15.828], [-9.608, 1.63, 15.86], [-2.364, 1.627, 15.825], [-7.787, 2.974, 17.086], [-0.553, 2.965, 17.109], [-4.159, 0.284, 17.108], [-7.789, 0.278, 17.124], [-0.558, 0.282, 17.085], [-4.158, 2.97, 17.081], [-9.608, 1.629, 18.364], [-2.356, 1.628, 18.388], [-5.973, -1.065, 18.357], [-5.979, 1.629, 18.369], [-9.604, -1.067, 18.366], [-2.356, 4.316, 18.353], [-7.79, 0.277, 19.632], [-0.544, 0.289, 19.622], [-4.171, 2.958, 19.621], [-7.789, 2.969, 19.626], [-0.54, 2.958, 19.629], [-4.169, 0.29, 19.628]]}, "structure_relaxed_in_r2scan": {"lattice_angstrom": [[0.0, 5.38, 0.0], [-10.871, -2.69, 0.0], [0.727, -1.221, 35.652]], "species": ["Ni", "Ni", "Ta", "Ni", "Ta", "Ta", "Ni", "Ni", "Ni", "Ni", "Ni", "Ni", "Ta", "Ta", "Ni", "Ni", "Ni", "Ta", "N", "N", "N", "N", "N", "N", "N", "Al", "Al", "Al", "Al", "Al", "Al", "Al", "N", "N", "N", "N", "N", "N", "N", "Al", "Al", "Al", "Al", "Al", "Al", "Al", "N", "N", "N", "N", "N", "N", "N", "Al", "Al", "Al", "Al", "Al", "Al", "Al", "N", "N", "N", "N", "N", "N", "N", "Al", "Al", "Al", "Al", "Al", "Al", "Al", "N", "N", "N", "N", "N", "N", "N", "Al", "Al", "Al", "Al", "Al", "Al", "Al", "N", "N", "N", "N", "N", "N", "N", "Al", "Al", "Al", "Al", "Al", "Al", "Al", "N", "N", "N", "N", "N", "N", "N", "Al", "Al", "Al", "Al", "Al", "Al", "Al", "N", "N", "N", "N", "N", "N", "N", "Al", "Al", "Al", "Al", "Al", "Al", "Al", "N", "N", "N", "N", "N", "N", "N", "Al", "Al", "Al", "Al", "Al", "Al", "Al", "Ni", "Ni", "Ni", "Ni", "Ni", "Ni", "Ni", "Ni", "Ni", "Ta", "Ta", "Ta", "Ni", "Ni", "Ni", "Ni", "Ni", "Ni", "Ta", "Ta", "Ta", "Ni", "Ni", "Ni", "Ni", "Ni", "Ni", "Ni", "Ni", "Ni", "Ta", "Ta", "Ta", "Ni", "Ni", "Ni", "Ni", "Ni", "Ni", "Ni", "Ni", "Ni"], "cartesian_positions_angstrom": [[-6.734, 0.155, -14.75], [-10.346, -2.534, -14.747], [-3.108, 0.149, -14.651], [-3.109, 2.848, -14.638], [-6.74, 2.839, -14.663], [-10.346, 0.152, -14.664], [-4.927, -1.214, -13.404], [-1.291, 4.167, -13.399], [-4.908, 1.529, -13.409], [-1.304, 1.531, -13.41], [-8.565, 1.504, -13.46], [-8.519, -1.182, -13.462], [-6.604, 0.176, -12.248], [-10.48, -2.516, -12.248], [-3.109, 0.154, -12.164], [-10.214, 0.087, -12.124], [-6.873, 2.789, -12.125], [-3.106, 2.844, -11.976], [-1.698, 2.696, -10.243], [-4.514, 2.697, -10.242], [-9.385, 0.002, -10.252], [-7.698, 2.692, -10.251], [-6.249, 0.006, -10.269], [-10.833, 2.693, -10.269], [-3.106, 0.008, -10.146], [-7.841, -0.918, -9.688], [-9.241, 1.771, -9.688], [-1.566, 4.481, -9.685], [-4.646, -0.898, -9.685], [-0.081, 1.84, -9.7], [-6.131, 1.842, -9.7], [-3.106, 1.727, -9.482], [-7.775, -0.888, -7.782], [-9.307, 1.801, -7.783], [-0.024, 1.794, -7.786], [-6.189, 1.795, -7.785], [-4.674, -0.901, -7.761], [-1.539, 4.479, -7.761], [-3.106, 1.782, -7.64], [-6.218, 0.004, -7.185], [-10.864, -2.686, -7.185], [-9.33, 0.003, -7.198], [-7.752, 2.693, -7.198], [-3.106, -0.031, -7.149], [-1.543, 2.698, -7.143], [-4.669, 2.697, -7.143], [-9.321, 0.002, -5.287], [-6.217, 0.003, -5.278], [-7.762, 2.691, -5.287], [-3.106, -0.015, -5.254], [-4.667, 2.693, -5.252], [0.005, 0.003, -5.278], [-1.545, 2.692, -5.252], [0.005, 1.793, -4.679], [-7.768, -0.896, -4.69], [-9.315, 1.794, -4.69], [-4.666, -0.895, -4.674], [-6.217, 1.793, -4.679], [-1.546, 4.484, -4.674], [-3.106, 1.79, -4.685], [0.0, 1.793, -2.781], [-7.765, -0.897, -2.781], [-9.318, 1.793, -2.781], [-4.659, -0.897, -2.781], [-6.212, 1.793, -2.781], [-1.553, 4.483, -2.781], [-3.106, 1.793, -2.781], [-9.318, 0.0, -2.193], [-6.212, 0.0, -2.193], [-7.765, 2.69, -2.193], [-3.106, 0.0, -2.193], [-4.659, 2.69, -2.193], [0.0, 0.0, -2.193], [-1.553, 2.69, -2.193], [-9.318, 0.0, -0.294], [-6.212, 0.0, -0.294], [-7.765, 2.69, -0.294], [-3.106, 0.0, -0.294], [-4.659, 2.69, -0.294], [0.0, 0.0, -0.294], [-1.553, 2.69, -0.294], [0.0, 1.793, 0.294], [-7.765, -0.897, 0.294], [-9.318, 1.793, 0.294], [-4.659, -0.897, 0.294], [-6.212, 1.793, 0.294], [-1.553, 4.483, 0.294], [-3.106, 1.793, 0.294], [0.0, 1.793, 2.193], [-7.765, -0.897, 2.193], [-9.318, 1.793, 2.193], [-4.659, -0.897, 2.193], [-6.212, 1.793, 2.193], [-1.553, 4.483, 2.193], [-3.106, 1.793, 2.193], [-9.318, 0.0, 2.781], [-6.212, 0.0, 2.781], [-7.765, 2.69, 2.781], [-3.106, 0.0, 2.781], [-4.659, 2.69, 2.781], [0.0, 0.0, 2.781], [-1.553, 2.69, 2.781], [-9.313, 0.001, 4.688], [-6.21, 0.002, 4.692], [-7.761, 2.691, 4.678], [-3.104, -0.0, 4.683], [-4.661, 2.69, 4.678], [0.007, -0.001, 4.676], [-1.554, 2.688, 4.679], [0.001, 1.79, 5.264], [-7.761, -0.904, 5.278], [-9.308, 1.8, 5.274], [-4.656, -0.903, 5.273], [-6.212, 1.801, 5.279], [-1.545, 4.484, 5.261], [-3.111, 1.796, 5.268], [-1.537, 4.484, 7.155], [-0.003, 1.788, 7.16], [-3.116, 1.796, 7.169], [-4.651, -0.908, 7.176], [-7.76, -0.911, 7.184], [-6.213, 1.806, 7.187], [-9.302, 1.805, 7.179], [-3.092, -0.003, 7.735], [-9.319, 0.004, 7.731], [-1.555, 2.691, 7.737], [-6.205, 0.008, 7.739], [0.008, -0.002, 7.765], [-4.659, 2.682, 7.798], [-7.758, 2.683, 7.824], [-9.33, -0.002, 9.606], [-3.078, -0.02, 9.621], [-6.199, 0.007, 9.615], [-1.563, 2.679, 9.629], [0.009, -0.008, 9.682], [-4.66, 2.67, 9.742], [-7.758, 2.68, 9.789], [-7.765, -0.843, 10.209], [-4.656, -0.873, 10.222], [-10.86, -0.884, 10.229], [-3.058, 1.739, 10.308], [-1.566, 4.453, 10.289], [-9.358, 1.727, 10.393], [-6.186, 1.717, 10.455], [-7.826, 2.924, 12.115], [-4.241, 2.912, 12.156], [-0.551, 0.315, 12.22], [-0.566, 3.053, 12.267], [-4.216, 0.305, 12.287], [-7.807, 0.348, 12.298], [-2.406, 4.331, 13.231], [-9.615, -1.035, 13.267], [-6.016, 1.631, 13.27], [-2.363, 1.635, 13.412], [-6.024, -1.041, 13.377], [-9.638, 1.616, 13.447], [-4.196, 2.986, 14.628], [-7.812, 2.978, 14.62], [-0.576, 0.27, 14.685], [-4.188, 0.293, 14.705], [-0.574, 2.95, 14.718], [-7.817, 0.277, 14.728], [-9.628, -1.072, 15.88], [-2.388, 4.313, 15.874], [-6.001, 1.633, 15.878], [-5.998, -1.063, 15.901], [-9.63, 1.629, 15.934], [-2.389, 1.629, 15.924], [-7.811, 2.972, 17.15], [-0.578, 2.967, 17.183], [-4.186, 0.287, 17.178], [-7.812, 0.283, 17.18], [-0.582, 0.282, 17.173], [-4.187, 2.97, 17.159], [-9.636, 1.631, 18.429], [-2.382, 1.63, 18.461], [-5.993, -1.064, 18.419], [-5.998, 1.625, 18.422], [-9.63, -1.064, 18.423], [-2.384, 4.316, 18.427], [-7.813, 0.279, 19.668], [-0.576, 0.287, 19.697], [-4.191, 2.964, 19.695], [-7.813, 2.972, 19.659], [-0.57, 2.964, 19.701], [-4.187, 0.287, 19.697]]}}], "run_times": ["structure search with the learned potential PET-MAD, 4 runs (138 to 220 atoms): 1,115 to 1,696 s each on 16 vCPUs (AMD EPYC).", "r²SCAN relaxation in our DFT code, 2 runs (138 to 186 atoms): 294 to 393 s each on 16 vCPUs (AMD EPYC, Intel Xeon).", "r²SCAN single point in our DFT code (138 atoms): 785 s on 16 vCPUs (AMD EPYC).", "r²SCAN single point in our DFT code (186 atoms): 371 s on 16 vCPUs (AMD EPYC)."]}